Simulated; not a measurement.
{"formula": "Sr3SnN", "space_group": "C2/m", "property": "Bader charges", "method": {"name": "r²SCAN+rVV10, with Bader's analysis of the density", "program": "our DFT code", "known_error": "In our tests on over 100 crystals, our DFT code's and VASP's mean charges of an element differed by 0.01 e in the median, and by about 0.3 e at most, in perchlorates, where our DFT code's match a calculation with all the electrons."}, "notes": ["A Bader charge is not an oxidation state: in a salt it's usually smaller, and in an alloy it also counts how the atoms share the space.", "Our own script averages the atoms' charges, and gives any maximum of the density on a bond between two like atoms of a non-metal or metalloid to those atoms.", "The values leave out spin–orbit coupling."], "caution": "The crystal's structure or ground state is in some doubt; see the notes after the results.", "structure": {"cell": {"a": 11.989, "b": 7.824, "c": 6.568, "beta": 104.53}, "sites": [["Sr", "4i", 0.1628, 0, 0.3248], ["Sr", "8j", 0.0847, 0.2154, 0.7895], ["Sn", "4i", 0.3627, 0, 0.7989], ["N", "2a", 0, 0, 0], ["N", "2c", 0, 0, 0.5]], "relaxed_in": "r²SCAN+rVV10", "starting_structure": "a calculated one from the Open Quantum Materials Database"}, "values": {"mean_charges_e": {"Sr": 1.31, "Sn": -1.98, "N": -1.95}, "mean_basin_volumes_Å3": {"Sr": 22.3, "Sn": 62.7, "N": 19.6}}, "ground_state": {"method": "r²SCAN+rVV10", "program": "our DFT code", "energy_above_hull_meV_per_atom": 23, "magnetic_order": "none"}, "notes_on_the_results": {"notes": ["The remaining notes are on the crystal's structure and ground state.", "Another structure of this formula, one from OQMD in space group Pm-3m, lies 12 meV per atom below the crystal.", "In r²SCAN+rVV10, a gap as narrow as this crystal's is often half the real one, or less."]}, "run_times": {"this_property": ["Our DFT code, r²SCAN+rVV10 single point with Bader charges (10 atoms, 144 k-points): 17 s on 16 vCPUs (Intel Xeon)."]}}